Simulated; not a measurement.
{"formula": "Mg2Pd5Zn5", "space_group": "C2/m", "property": "electric field gradients and quadrupole couplings", "method": {"name": "r²SCAN", "program": "our DFT code", "known_error": "In our tests on 74 crystals, 83 quadrupole couplings of various elements lay typically 10% from the measured ones, and within 25% four times in five, though small ones can be far off."}, "notes": ["The gradients are for atoms at rest. Vzz is the tensor's principal value of largest size. A coupling is the size of eQVzz/h, for the isotope's tabulated quadrupole moment Q (Stone, IAEA, INDC(NDS)-0833, 2021). A site's number counts its element's sites in the structure's order."], "caution": "Some of these results are doubtful; see the notes after them.", "structure": {"cell": {"a": 12.786, "b": 3.337, "c": 9.209, "beta": 115.57}, "sites": [["Mg", "4i", 0.3379, 0, 0.9917], ["Pd", "2a", 0, 0, 0], ["Pd", "4i", 0.0973, 0, 0.7551], ["Pd", "4i", 0.1513, 0, 0.4797], ["Zn", "2d", 0, 0.5, 0.5], ["Zn", "4i", 0.2531, 0, 0.2827], ["Zn", "4i", 0.4316, 0, 0.7551]], "relaxed_in": "r²SCAN", "starting_structure": "a calculated one from the Alexandria database"}, "values": {"sites": {"Mg": {"Vzz_1e21_V_per_m2": 0.64, "asymmetry": 0.06, "isotope": "25Mg", "quadrupole_coupling_size_MHz": 3.07, "highest_NQR_line_MHz": 0.92}, "Pd1": {"Vzz_1e21_V_per_m2": -2.09, "asymmetry": 0.94, "isotope": "105Pd", "quadrupole_coupling_size_MHz": 33.4, "highest_NQR_line_MHz": 8.92}, "Pd2": {"Vzz_1e21_V_per_m2": 3.65, "asymmetry": 0.88, "isotope": "105Pd", "quadrupole_coupling_size_MHz": 58.2, "highest_NQR_line_MHz": 15.7}, "Pd3": {"Vzz_1e21_V_per_m2": -3.0, "asymmetry": 0.19, "isotope": "105Pd", "quadrupole_coupling_size_MHz": 47.8, "highest_NQR_line_MHz": 14.2}, "Zn1": {"Vzz_1e21_V_per_m2": 2.3, "asymmetry": 0.3, "Vzz_axis": "at 88° to its shortest bond (to Pd)", "isotope": "67Zn", "quadrupole_coupling_size_MHz": 6.79, "highest_NQR_line_MHz": 2.0}, "Zn2": {"Vzz_1e21_V_per_m2": -2.6, "asymmetry": 0.07, "Vzz_axis": "towards a neighbouring Pd", "isotope": "67Zn", "quadrupole_coupling_size_MHz": 7.67, "highest_NQR_line_MHz": 2.3}, "Zn3": {"Vzz_1e21_V_per_m2": 3.65, "asymmetry": 0.39, "Vzz_axis": "along a", "isotope": "67Zn", "quadrupole_coupling_size_MHz": 10.8, "highest_NQR_line_MHz": 3.14}}}, "ground_state": {"method": "r²SCAN", "program": "our DFT code", "energy_above_hull_meV_per_atom": 73, "magnetic_order": "none"}, "notes_on_the_results": {"notes": ["The gradient at Pd1, Pd2 and Pd3 is what is left of large parts that cancel. In our repeats of gradients over 0.3 × 10²¹ V/m² that passed our other checks, our DFT code's and VASP's sizes differed by over a quarter at 3 of 36 sites of Pd and 12 of 55 of Pt.", "At Mg, Pd1, Pd2 and Pd3, a coarser mesh of k-points may change the gradient by up to a quarter, or by 0.04 × 10²¹ V/m² where it is small.", "Where the asymmetry is near 1, Vzz's sign and axis say little."]}, "run_times": {"this_property": ["Our DFT code, r²SCAN single point with electric field gradients, 2 runs (12 atoms): 11 s (480 k-points) and 21 s (1,152 k-points) on 16 vCPUs (AMD EPYC)."]}}